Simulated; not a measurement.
{"formula": "Ca8Au2In", "space_group": "C2/m", "property": "plasma frequency and Fermi velocity", "method": {"name": "r²SCAN", "program": "The DFT code and BoltzTraP2 26.3.1", "known_error": "In our tests on 28 metals, its plasma frequencies missed the measured ones by 13% in the median and were mostly too high, most of all in the magnets Fe and FeSn, at 1.7 and 2.6 times the measured."}, "notes": ["BoltzTraP2 interpolated the bands from 1373 irreducible k-points. The sums over the Fermi surface are at 300 K, without spin–orbit coupling. The plasma frequency is Drude's, unscreened. All electrons are taken to have one mean free path λ, which isn't calculated. Correlations that make electrons heavier are left out."], "values": {"plasma_frequency_eV": 2.24, "rms_fermi_velocity_1e5_m_per_s": 3.29, "resistivity_times_mean_free_path_1e-16_ohm_m2": 34.3, "lowest_plasma_frequency_eV": 2.1, "highest_plasma_frequency_eV": 2.35, "resistivity_times_mean_free_path_along_best_axis_1e-16_ohm_m2": 33.0, "resistivity_times_mean_free_path_along_worst_axis_1e-16_ohm_m2": 37.1}, "structure": {"cell": {"a": 9.366, "b": 13.733, "c": 5.708, "beta": 104.11}, "sites": [["Ca", "4g", 0, 0.2422, 0], ["Ca", "4i", 0.3736, 0, 0.1919], ["Ca", "8j", 0.1936, 0.1304, 0.5831], ["Au", "4h", 0, 0.3174, 0.5], ["In", "2a", 0, 0, 0]], "relaxed_in": "r²SCAN", "starting_structure": "a calculated one from the Alexandria database"}, "ground_state": {"method": "r²SCAN", "program": "dft", "energy_above_hull_meV_per_atom": 56, "magnetic_order": "none"}, "notes_on_the_results": {"notes": ["The plasma frequency is 2.35 eV along b, 2.27 along a and 2.10 normal to the ab plane, with a root mean square of 2.24. On their own k-mesh, these sums have 0.57 states per eV and atom at the Fermi level.", "The resistivity times λ is 33.0 × 10⁻¹⁶ Ω m² at 20° from a, 33.1 along b and 37.1 at 20° from the normal to the ab plane, with a harmonic mean of 34.3."]}, "run_times": {"this_property": ["r²SCAN single point with band energies, 7 runs (11 atoms, 144 k-points): from 14 s (bands at 69 k-points) to 67 s (bands at 1,373 k-points) on 16 vCPUs (AMD EPYC), summing to 3.5 min.", "BoltzTraP2, band interpolation and Boltzmann transport, 4 runs (11 atoms, 8 bands): from 3 s (186 irreducible k-points) to 12 s (1,373 irreducible k-points) on 4 vCPUs (AMD EPYC), summing to 23 s.", "Together these used 57 vCPU-minutes."]}}